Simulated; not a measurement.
{"formula": "TlCuSnTe3", "space_group": "P2_1/m", "property": "Bader charges", "method": {"name": "r²SCAN+rVV10, with Bader's analysis of the density", "program": "our DFT code", "known_error": "In our tests on over 100 crystals, our DFT code's and VASP's mean charges of an element differed by 0.01 e in the median, and by about 0.3 e at most, in perchlorates, where our DFT code's match a calculation with all the electrons."}, "notes": ["Sites are numbered by element in the order of the structure's list, and are given only where an element's atoms differ by 0.05 e or more.", "A Bader charge is not an oxidation state: in a salt it's usually smaller, and in an alloy it also counts how the atoms share the space.", "Our own script averages the atoms' charges, and gives any maximum of the density on a bond between two like atoms of a non-metal or metalloid to those atoms.", "Electrons between the atoms, as in an electride, count as an atom's unless the density has a maximum there.", "The values leave out spin–orbit coupling."], "structure": {"cell": {"a": 9.502, "b": 4.191, "c": 9.541, "beta": 106.87}, "sites": [["Tl", "2e", 0.2256, 0.25, 0.1897], ["Cu", "2e", 0.5619, 0.25, 0.0648], ["Sn", "2e", 0.1453, 0.25, 0.6712], ["Te", "2e", 0.4706, 0.25, 0.782], ["Te", "2e", 0.8239, 0.25, 0.5451], ["Te", "2e", 0.8532, 0.25, 0.1093]], "relaxed_in": "r²SCAN+rVV10", "starting_structure": "a calculated one from the Alexandria database"}, "values": {"mean_charges_e": {"Tl": 0.46, "Cu": 0.19, "Sn": 0.86, "Te": -0.5}, "charges_of_unlike_sites_e": {"Te1": -0.4, "Te2": -0.55, "Te3": -0.57}, "mean_basin_volumes_Å3": {"Tl": 30.7, "Cu": 14.5, "Sn": 21.2, "Te": 37.9}}, "ground_state": {"method": "r²SCAN+rVV10", "program": "our DFT code", "energy_above_hull_meV_per_atom": 35, "magnetic_order": "none"}, "run_times": {"this_property": ["Our DFT code, r²SCAN+rVV10 single point with Bader charges (12 atoms, 280 k-points): 29 s on 16 vCPUs (Intel Xeon)."]}}